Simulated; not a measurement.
{"formula": "Na2LiHgF6", "space_group": "P1", "property": "orbital make-up of the electronic states", "method": {"name": "r²SCAN, with Löwdin's projections of the states", "program": "our DFT code", "known_error": "In our tests on 61 crystals, our DFT code and VASP agreed within 0.05 eV on a centre and 1 point on a share nine times in ten, but another choice of orbitals often changes a share by 10 to 60% of itself, and typically moves a centre by 0.1 eV, or by 0.3 for an early metal's d and 0.7 for a metal's p."}, "notes": ["Our DFT code projects the states on free atoms' orbitals, made orthogonal by Löwdin's method, and our own script averages over energy, so counts and shares are approximate.", "A shell's centre is the mean energy of the middle 80% of its filled states, over all its element's atoms, and its marks are the means around their 10% and 90% points. Its count includes its share of the bonds, so a formally empty shell has one too.", "What a shell has below the lowest energy that is counted, as in the 2s bands of N, O and F, is left out, so its count can be short.", "Energies are from the valence-band top, and states are counted down to −12 eV, or −17 for Hg 5d. A shell may have gaps between its marks, so its centre is a mean and needn't be a level. Weight in a distant band can pull a mark far out, and the centre too.", "The shares of the highest filled and the lowest empty state are means over any states that are degenerate with them. Those within 0.3 eV can differ, since a flatter band nearby can outweigh that state.", "The rest of the states lies in shells that aren't named, such as most elements' outer s, or in no orbital, as between the atoms. Most metals' empty p shells aren't projected on, so their neighbours' counts and shares take in part of that weight.", "These states are calculated without spin–orbit coupling, which would split Hg 5d.", "The remaining notes are on the crystal's structure and ground state.", "r²SCAN can choose the wrong magnetic order, or give one to a crystal that really has none."], "caution": "The crystal's structure or ground state is in some doubt; see the notes after the results.", "values": {"filled_shells": {"Hg 5d": {"electrons_per_atom": 9.5, "centre_eV": -5.12, "lower_mark_eV": -6.4, "upper_mark_eV": -1.5}, "F 2p": {"electrons_per_atom": 5.7, "centre_eV": -2.19, "lower_mark_eV": -4.5, "upper_mark_eV": -0.8}}, "shares_within_0.3_eV_of_the_valence_band_top_percent": {"F 2p": 79, "Hg 5d": 20, "the rest": 1}, "shares_within_0.3_eV_of_the_conduction_band_bottom_percent": {"F 2p": 66, "Hg 5d": 33, "the rest": 2}, "shares_of_the_highest_filled_state_percent": {"F 2p": 80, "Hg 5d": 19, "the rest": 1}, "shares_of_the_lowest_empty_state_percent": {"F 2p": 65, "Hg 5d": 33, "the rest": 2}, "other_spins_edge_below_the_valence_band_top_eV": 0.2, "other_spins_edge_above_the_conduction_band_bottom_eV": 3.7, "top_and_bottom_have_opposite_spins": false}, "structure": {"cell": {"a": 5.549, "b": 5.577, "c": 5.734, "alpha": 61.19, "beta": 62.66, "gamma": 61.43}, "sites": [["Na", "1a", 0, 0, 0], ["Na", "1a", 0.4715, 0.4947, 0.5068], ["Li", "1a", 0.2031, 0.2061, 0.3564], ["Hg", "1a", 0.703, 0.7023, 0.8666], ["F", "1a", 0.0832, 0.3949, 0.6246], ["F", "1a", 0.309, 0.9379, 0.1838], ["F", "1a", 0.425, 0.8318, 0.6469], ["F", "1a", 0.5704, 0.3348, 0.1385], ["F", "1a", 0.8209, 0.0747, 0.6495], ["F", "1a", 0.9323, 0.5711, 0.1397]], "relaxed_in": "r²SCAN", "starting_structure": "a calculated one from the Alexandria database"}, "ground_state": {"method": "r²SCAN", "program": "our DFT code", "energy_above_hull_meV_per_atom": 64, "magnetic_order": "ferromagnetic", "kind_of_order_is_decided_in_this_method": false}, "notes_on_the_results": {"notes": ["The remaining notes are on the crystal's structure and ground state.", "The crystal's relaxation began in space group R3 with 10 atoms in the primitive cell, and didn't keep that symmetry.", "The magnetic order is undecided, since the lowest states are too close to rank with confidence.", "The gap depends on the order: in r²SCAN and on the same k-points, another state, with opposed spins and no net moment, has a gap that is 0.08 eV wider.", "In r²SCAN, a gap as narrow as this crystal's is often half the real one, or less."]}, "run_times": {"this_property": ["Our DFT code, r²SCAN single point with density of states (20 atoms, 168 k-points, 792-point k-mesh for the density of states, spin-polarised): 6.3 min on 16 vCPUs (Intel Xeon)."]}}